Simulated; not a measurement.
{"formula": "NaCaBiO3", "space_group": "C2/c", "property": "orbital make-up of the electronic states", "method": {"name": "r²SCAN, with Löwdin's projections of the states", "program": "our DFT code", "known_error": "In our tests on 61 crystals, our DFT code and VASP agreed within 0.05 eV on a centre and 1 point on a share nine times in ten, but another choice of orbitals often changes a share by 10 to 60% of itself, and typically moves a centre by 0.1 eV, or by 0.3 for an early metal's d and 0.7 for a metal's p."}, "notes": ["Our DFT code projects the states on free atoms' orbitals, made orthogonal by Löwdin's method, and our own script averages over energy, so counts and shares are approximate.", "A shell's centre is the mean energy of the middle 80% of its filled states, over all its element's atoms, and its marks are the means around their 10% and 90% points. Its count includes its share of the bonds, so a formally empty shell has one too.", "What a shell has below the lowest energy that is counted, as in the 2s bands of N, O and F, is left out, so its count can be short.", "Energies are from the valence-band top, and states are counted down to −12 eV, or −17 for Bi 6s. A shell may have gaps between its marks, so its centre is a mean and needn't be a level. Weight in a distant band can pull a mark far out, and the centre too.", "The shares of the highest filled and the lowest empty state are means over any states that are degenerate with them. Those within 0.3 eV can differ, since a flatter band nearby can outweigh that state.", "The rest of the states lies in shells that aren't named, such as most elements' outer s, or in no orbital, as between the atoms. Most metals' empty p shells aren't projected on, so their neighbours' counts and shares take in part of that weight.", "The empty d shell of Ca is projected on for the shares, and not for the counts.", "The d shell of Ca is wide enough to take in part of the neighbours' states, so its weight in the filled states can be too high.", "These states are calculated without spin–orbit coupling, which would split Bi 6p.", "The remaining notes are on the crystal's structure and ground state.", "With spin–orbit coupling a gap in r²SCAN is usually too narrow, so it needn't be nearer the real one than the gap without."], "structure": {"cell": {"a": 6.004, "b": 10.223, "c": 5.993, "beta": 110.71}, "sites": [["Na", "4e", 0, 0.5792, 0.25], ["Ca", "4e", 0, 0.2552, 0.25], ["Bi", "4e", 0, 0.9126, 0.25], ["O", "4c", 0.25, 0.25, 0], ["O", "8f", 0.2348, 0.0901, 0.5008]], "relaxed_in": "r²SCAN", "starting_structure": "a calculated one, made by putting other elements into a structure from the Materials Project or the Crystallography Open Database and relaxing it with the learned potential PET-OMat"}, "values": {"filled_shells": {"Bi 6s": {"electrons_per_atom": 1.8, "centre_eV": -8.91, "lower_mark_eV": -10.5, "upper_mark_eV": -0.6}, "Bi 6p": {"electrons_per_atom": 1.4, "centre_eV": -4.15, "lower_mark_eV": -4.8, "upper_mark_eV": -2.8}, "O 2p": {"electrons_per_atom": 5.2, "centre_eV": -2.64, "lower_mark_eV": -4.4, "upper_mark_eV": -1.3}}, "shares_within_0.3_eV_of_the_valence_band_top_percent": {"O 2p": 71, "Bi 6s": 21, "Ca 3d": 4, "Bi 6p": 2, "the rest": 3}, "shares_within_0.3_eV_of_the_conduction_band_bottom_percent": {"Bi 6p": 65, "O 2p": 15, "Ca 3d": 2, "the rest": 17}, "shares_of_the_highest_filled_state_percent": {"O 2p": 70, "Bi 6s": 23, "Ca 3d": 3, "Bi 6p": 2, "the rest": 2}, "shares_of_the_lowest_empty_state_percent": {"Bi 6p": 74, "O 2p": 13, "the rest": 13}}, "ground_state": {"method": "r²SCAN", "program": "our DFT code", "energy_above_hull_meV_per_atom": 39, "magnetic_order": "none"}, "notes_on_the_results": {"notes": ["The remaining notes are on the crystal's structure and ground state.", "Without spin–orbit coupling, a wide gap in r²SCAN of an oxide of Bi is typically within about 10% of the measured edge of absorption."]}, "run_times": {"this_property": ["Our DFT code, r²SCAN single point with density of states, 2 runs (12 atoms, 5×5×5 k-mesh, 1,210-point k-mesh for the density of states): 23 to 26 s each on 16 vCPUs (Intel Xeon).", "Of these, the runs added for the analysis of the shells (methods run: r²SCAN) used 6.1 vCPU-minutes.", "Of these, the runs added for the analysis of the band edges (methods run: r²SCAN) used 6.9 vCPU-minutes.", "A calculation may also rest on runs that weren't added for it."]}}